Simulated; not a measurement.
{"formula": "AgIn5Te8", "space_group": "P-42m", "property": "band gap", "method": {"name": "HSE06, without phonons or spin–orbit coupling, but for the values that name the coupling", "program": "dft", "known_error": "In our tests on 80 compounds of Cu or Ag, HSE06 missed the measured gap by 0.35 eV on average, and was usually too narrow."}, "notes": ["The change that spin–orbit coupling makes to the gap is from HSE06 made self-consistent with it."], "values": {"band_gap_eV": 1.1, "gap_type": "direct", "valence_top_at": "Γ", "conduction_bottom_at": "Γ", "least_direct_gap_eV": 1.1, "band_gap_with_spin_orbit_eV": 0.87, "least_direct_gap_with_spin_orbit_eV": 0.87}, "measured": ["Measured: band gap 1.11 eV (optical).", "Measured on AgIn5Te8 (alloy, I-42m): band gap 0.99 eV (UV-vis absorption)."], "structure": {"cell": {"a": 6.23, "c": 12.595}, "sites": [["Ag", "1a", 0, 0, 0], ["In", "1b", 0.5, 0.5, 0.5], ["In", "4m", 0, 0.5, 0.244], ["Te", "4n", 0.2232, 0.2232, 0.3877], ["Te", "4n", 0.2727, 0.2727, 0.8883]], "relaxed_in": "r²SCAN+rVV10", "starting_structure": "a calculated one from the Materials Project"}, "ground_state": {"method": "r²SCAN+rVV10", "program": "dft", "energy_above_hull_meV_per_atom": 0, "band_gap_eV": 0.74, "band_gap_with_spin_orbit_eV": 0.55, "magnetic_order": "none"}, "run_times": {"this_property": ["HSE06 single point with band energies (14 atoms, 75 k-points, bands at 4 k-points): 53 s on 32 vCPUs (AMD EPYC).", "HSE06 single point (14 atoms, 75 k-points): 1.8 min on 32 vCPUs (AMD EPYC).", "HSE06 single point (14 atoms, 8 k-points): 15 s on 16 vCPUs (AMD EPYC).", "HSE06+SOC single point (14 atoms, 8 k-points): 68 s on 16 vCPUs (AMD EPYC).", "Together these used 1.8 vCPU-hours."]}}